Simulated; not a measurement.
{"formula": "Rb2VO(P2O7)", "space_group": "Pnma", "property": "refractive index and optical absorption", "method": {"name": "r²SCAN+U by independent particles, moved to HSE06's gap, without excitons, local fields, phonons or spin–orbit coupling", "program": "dft", "known_error": "We have no test on magnets, and in our tests on 54 other crystals with direct gaps over 1.2 eV, it missed the refractive index measured below the gap by 3% on average."}, "notes": ["In a magnet one shift for all transitions is crude, and those within an ion's own shell, which colour many such crystals, are missing.", "The onsets share the error of HSE06's gap. In our tests on seven magnetic oxides of Ti or V, HSE06's gap was 0.9 to 2.2 eV wider than the measured one.", "The remaining notes are on the crystal's structure and ground state.", "r²SCAN+U can choose the wrong magnetic order, or give one to a crystal that really has none.", "A U can give moments to a compound with one d electron that really has none, as it does the metal SrVO₃, and VO₂, whose ions really pair."], "caution": "Some of these results are doubtful; see the notes after them.", "structure": {"cell": {"a": 12.465, "b": 7.206, "c": 9.547}, "sites": [["Rb", "4c", 0.1001, 0.25, 0.1322], ["Rb", "4c", 0.3958, 0.25, 0.9173], ["V", "4c", 0.2886, 0.25, 0.475], ["P", "8d", 0.1528, 0.0453, 0.7239], ["O", "4c", 0.1583, 0.25, 0.7947], ["O", "4c", 0.4087, 0.25, 0.5322], ["O", "8d", 0.0396, 0.5159, 0.7088], ["O", "8d", 0.2241, 0.5663, 0.8231], ["O", "8d", 0.2111, 0.0604, 0.5821]], "relaxed_in": "r²SCAN+U (U = 1 eV on V)", "starting_structure": "a calculated one from the Materials Project"}, "values": {"refractive_index_at_long_wavelengths": 1.59, "electronic_permittivity": 2.51, "refractive_index_at_589_nm": 1.6, "refractive_index_at_589_nm_by_polarisation": {"along a": 1.66, "along b": 1.56, "along c": 1.59}, "birefringence_at_long_wavelengths": 0.091, "birefringence_at_589_nm": 0.097, "abbe_number": 57, "onset_of_direct_absorption_at_1_per_μm_eV": 4.58, "onset_above_band_gap_eV": 0.13, "onset_of_direct_absorption_at_10_per_μm_eV": 6.92, "direct_absorption_at_589_nm_per_μm": 0, "efficiency_of_an_ideal_solar_cell_0.5_μm_thick_by_direct_absorption_percent": 0.0}, "ground_state": {"method": "r²SCAN+U", "program": "dft", "energy_above_hull_meV_per_atom": 7, "magnetic_order": "ferromagnetic", "kind_of_order_is_decided_in_this_method": false}, "notes_on_the_results": {"notes": ["Every transition is moved up by 1.71 eV, which makes the least direct gap 4.45 eV, as in HSE06. That is also its band gap.", "The transition across r²SCAN+U's least direct gap, at Γ, is forbidden or nearly so: its Kane energy 2|p|²/m is under 0.01 eV. The first transition at that point whose mean Kane energy is 1 eV or more lies 2.74 eV higher.", "Some polarisation reaches 1 per μm at 4.57 eV, but from 4.77 to 5.86 eV none does, and only at 6.11 eV do they all. By axis, it is first reached at 6.10 eV along a, 4.58 eV along b and 4.57 eV along c. In between, the strongest absorption falls back to 0.00 per μm, at 5.01 eV.", "Up to 11 eV, the mean ε₂, smoothed by 0.1 eV, has 5 peaks, of which the lowest in energy and the most prominent are 0.32 at 6.3 eV, 1.9 at 7.7 eV, 2.0 at 8.4 eV and 2.1 at 9.2 eV.", "A weaker band lies below the main absorption, and the onset at 1 per μm may be either's.", "The remaining notes are on the crystal's structure and ground state.", "The crystal lies 7 meV per atom above another structure of this formula, a measured one (COD 1530290) in space group P2_12_12_1.", "The magnetic order is undecided, since the lowest states are too close to rank with confidence."]}, "run_times": {"this_property": ["HSE06 single point with band energies (52 atoms, 12 k-points, bands at 6 k-points, spin-polarised): 85 s on 32 vCPUs (AMD EPYC).", "r²SCAN+U single point with independent-particle optics (52 atoms, 48 k-points, 24-point k-mesh for the optics, 373 bands, k·p interpolation between the k-points, spin-polarised): 97 s on 16 vCPUs (AMD EPYC).", "r²SCAN+U single point with independent-particle optics (52 atoms, 48 k-points, 1 k-point for the optics, 106 empty bands, spin-polarised): 2.0 min on 16 vCPUs (AMD EPYC).", "Together these used 1.7 vCPU-hours."]}}